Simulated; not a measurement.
{"formula": "LiNbO3", "space_group": "R3c", "property": "a dopant's or impurity's charge states, levels and formation energy", "of": {"defect": "Y on Nb's site"}, "series": ["Guests on Nb's site in LiNbO3 (R3c)", "Y on Nb's site in different crystals"], "results": {"r²SCAN": {"method": {"name": "r²SCAN supercell at one k-point, searched from several starting structures in PBEsol, corrected for its size, and set against HSE06's band edges, with the energies of the states that are stable or nearly so from a larger supercell of 190 atoms", "program": "VASP 6.6.1 for the supercells and the alignment of the band edges, and our DFT code for the host's permittivities, gap in HSE06 and competing phases, with our own scripts for the search, the relaxations and the size correction", "known_error": "As it's run here, against 16 measured levels of s and p elements on a site (12 in Si or Ge), this method was 0.09 eV off on average, or 7% of the gap (34% at worst), where guessing mid-gap is 31% off. That passed our mark. It gave no value for 2 more. The tests of the method as it's run here weren't blind: the calculation, and our rules for which values count, were refined after results on those cases had been seen, though nothing was fitted to them. Formation energies were checked only for 8 interstitial 3d metals in Si, and were 0.43 eV (16%) from measured ones on average, and mostly too low.", "formation_energies": "They are VASP's, all raised by 0.52 eV, which is our DFT code's difference from it on single points at a charge of −2, each with its own elements. That is because VASP's PAW files here are lighter. At a charge of +4 the shifted energy still lies about 0.21 eV above our DFT code's. The codes' difference can change with the guest's valence and bonds, so at another charge most of that shift may not apply."}, "values": {"host_band_gap_in_HSE06_eV": 5.03, "stable_charges": [0, -2], "further_charges_may_be_stable": true, "transition_levels": [{"charges": "0/-2", "above_valence_band_eV": 1.42, "below_conduction_band_eV": 3.61}], "formation_energy_with_fermi_level_at_valence_band_top_eV": {"0": 4.25, "-2": 7.09}, "formation_energy_with_fermi_level_in_mid_gap_eV": 2.06, "growth_for_these_energies": {"favours_the_defect": "most", "chemical_potentials_from_elements_at_0_K_eV": {"Y": -8.67, "Nb": -7.72}, "in_equilibrium_with": ["O₂ gas at 1000 K and 1 bar", "solid Li₃NbO₄ from the Materials Project", "solid YNbO₄ from the Materials Project"]}}, "bader_charges": {"method": "Bader's partition of r²SCAN's density in our DFT code, on VASP's structures and spins, in units of e. They are usually much smaller than formal charges.", "by_the_cell's_charge": {"+4": {"guest": 2.27, "atom_that_it_replaces": 2.87, "nearest_neighbours": [{"element": "O", "count": 6, "mean_charge": -0.9, "in_the_perfect_crystal": -1.26}]}, "+2": {"guest": 2.25, "atom_that_it_replaces": 2.87, "nearest_neighbours": [{"element": "O", "count": 6, "mean_charge": -1.0, "in_the_perfect_crystal": -1.26}]}, "0": {"guest": 2.26, "atom_that_it_replaces": 2.87, "nearest_neighbours": [{"element": "O", "count": 6, "mean_charge": -1.2, "in_the_perfect_crystal": -1.26}]}, "−2": {"guest": 2.24, "atom_that_it_replaces": 2.87, "nearest_neighbours": [{"element": "O", "count": 6, "mean_charge": -1.3, "in_the_perfect_crystal": -1.26}]}}}, "second_code": {"method": "Our DFT code repeated the stable states in r²SCAN as single points on VASP's structures and spins, with its own PAW files and its own energies of the elements. It then searched each for a lower electronic state, with the spin free and the atoms held. The structures, the band edges, any change in a larger supercell and any hydrogen-like estimate are taken from the first calculation, so those aren't checked.", "levels_above_valence_band": {"(0/−2)": {"VASP_eV": 1.42, "dft_eV": 1.43, "difference_as_percent_of_the_gap": 0.2}}, "formation_energy_from_the_elements_in_mid_gap": {"dft_eV": 1.1, "difference_as_percent": 87.3}, "search_by_charge": {"+4": "It found no state more than 0.05 eV lower.", "+2": "It found no state more than 0.05 eV lower.", "0": "It found no state more than 0.05 eV lower.", "−2": "It found no state more than 0.05 eV lower."}}}, "HSE06": {"method": {"name": "HSE06 supercell at one k-point, with the atoms relaxed from where r²SCAN left them after a search in PBEsol, and also from where the other hybrid did, and corrected for its size, with r²SCAN's changes of energy in a larger supercell of 190 atoms", "program": "Our DFT code, after the semilocal runs in VASP 6.6.1, with our own scripts for the search, the relaxations and the size correction", "known_error": "As it's run here, against 18 measured levels of s and p elements on a site (13 in Si or Ge), this method was 0.08 eV off on average, or 9% of the gap (36% at worst), and mostly too high, where guessing mid-gap is 32% off. That passed our mark. The tests of the method as it's run here weren't blind: the calculation, and our rules for which values count, were refined after results on those cases had been seen, though nothing was fitted to them."}, "values": {"host_band_gap_eV": 5.13, "stable_charges": null, "transition_levels": [{"charges": "+4/+2", "above_valence_band_eV": null, "below_conduction_band_eV": null}, {"charges": "+2/0", "above_valence_band_eV": null, "below_conduction_band_eV": null}, {"charges": "0/-2", "above_valence_band_eV": 1.53, "below_conduction_band_eV": 3.6}]}}, "DD-RSH-CAM": {"method": {"name": "DD-RSH-CAM supercell at one k-point, with the atoms relaxed from where r²SCAN left them after a search in PBEsol, and also from where the other hybrid did, and corrected for its size, with r²SCAN's changes of energy in a larger supercell of 190 atoms", "program": "Our DFT code, after the semilocal runs in VASP 6.6.1, with our own scripts for the search, the relaxations and the size correction", "known_error": "As it's run here, against 16 measured levels of s and p elements on a site (13 in Si or Ge), this method was 0.10 eV off on average, or 10% of the gap (42% at worst), and mostly too high, where guessing mid-gap is 31% off. That passed our mark. It gave no value for 2 more. The tests of the method as it's run here weren't blind: the calculation, and our rules for which values count, were refined after results on those cases had been seen, though nothing was fitted to them."}, "values": {"host_band_gap_eV": 6.19, "stable_charges": null, "transition_levels": [{"charges": "+4/+2", "above_valence_band_eV": null, "below_conduction_band_eV": null}, {"charges": "+2/0", "above_valence_band_eV": null, "below_conduction_band_eV": null}, {"charges": "0/-2", "above_valence_band_eV": 2.26, "below_conduction_band_eV": 3.94}]}}}, "formation_energy_from_the_elements_in_mid_gap": {"about": "The guest comes from its element at 0 K, and any atom that it replaces returns to its own, so no compound limits their chemical potentials. The Fermi level is in the middle of HSE06's gap, and each method has its own lowest charge there. The elements have r²SCAN's structures and magnetic orders in each method, but for weak moments and moves worth under 0.05 eV, and any change that r²SCAN found in a larger supercell is added in each. Unless it's noted otherwise, the r²SCAN and rev-vdW-DF2 values are VASP's, shifted by our DFT code's difference from it on single points in r²SCAN. The HSE06 value comes from the same code and supercells as its levels, with no dispersion forces. The rev-vdW-DF2 value comes from single points in VASP on r²SCAN's structures and spins, at each charge within 0.5 eV of the lowest in r²SCAN. HSE06's and rev-vdW-DF2's formation energies haven't been checked against measurements. HSE06's value rests on elemental Nb and Y, and a hybrid is poorly suited to a metal with partly filled d bands. The shift of VASP's values is 0.52 eV upwards.", "r²SCAN": {"program": "VASP, shifted towards our DFT code", "charge": -2, "energy_eV": 1.1}, "HSE06": {"program": "our DFT code", "charge": -2, "energy_eV": 1.04, "by_charge_with_fermi_level_at_valence_band_top_eV": {"0": 3.12, "−2": 6.17}}, "rev-vdW-DF2": {"program": "VASP, shifted towards our DFT code", "charge": -2, "energy_eV": 0.97}, "agreement": {"on_the_sign": "they agree", "spread_eV": 0.13, "spread_as_percent_of_the_mean_size": 13}}, "explaining_quantities": {"about": "These are for the first supercell, and the charges that came out stable, except those whose energy is only an estimate. Each functional relaxes from the last one's structure, and stops once it's predicted to gain under 8 meV more (16 in r²SCAN, after its first step), so distances may be a few hundredths of an Å off its own minimum, or still the last one's. One k-point can split bonds that should be equal, by as much as 6% for a soft centre in a narrow gap, and so a splitting of that size doesn't show a real distortion. A guest's move off its site may be false too. Orbitals are Kohn–Sham ones at the supercell's one k-point, which misses the band edges, and count from that functional's own valence-band top with no correction for the cell's charge, so they aren't transition levels. The nearest atoms needn't all be bonded.", "host_band_edges_on_r²SCAN's_structure_with_the_mean_potentials_aligned": {"r²SCAN": {"valence_band_top_eV": 0.0, "conduction_band_bottom_eV": 3.94}, "HSE06": {"valence_band_top_eV": -0.71, "conduction_band_bottom_eV": 4.32}}, "host_static_permittivity_in_r²SCAN_principal_values": [24.3, 39.6, 39.6], "r²SCAN": {"moments_and_shares": "within VASP's atomic spheres", "nearest_atoms_of_the_replaced_atom_Å": {"O": [1.9, 1.9, 1.9, 2.13, 2.13]}, "by_charge": {"+4": {"is_settled": false, "nearest_atoms_Å": {"O": [2.1, 2.11, 2.2, 2.28, 2.34, 2.48]}, "guest_off_its_site_Å": 0.3, "largest_move_of_a_host_atom_Å": 1.91, "the_cell's_moment_μB": 0, "highest_filled_orbital": {"eV": 0.04, "percent_on_the_guest": 1}, "lowest_empty_orbital": {"eV": 3.47, "percent_on_the_guest": 4}}, "+2": {"is_settled": false, "nearest_atoms_Å": {"O": [2.12, 2.15, 2.2, 2.26, 2.53]}, "guest_off_its_site_Å": 0.21, "largest_move_of_a_host_atom_Å": 1.98, "the_cell's_moment_μB": 0, "highest_filled_orbital": {"eV": 0.04, "percent_on_the_guest": 2}, "lowest_empty_orbital": {"eV": 3.53, "percent_on_the_guest": 2}}, "0": {"nearest_atoms_Å": {"O": [2.16, 2.24, 2.25, 2.26, 2.29]}, "guest_off_its_site_Å": 0.03, "largest_move_of_a_host_atom_Å": 1.06, "the_cell's_moment_μB": 0, "highest_filled_orbital": {"eV": 0.27, "percent_on_the_guest": 2}, "lowest_empty_orbital": {"eV": 3.63, "percent_on_the_guest": 2}}, "-2": {"nearest_atoms_Å": {"O": [2.15, 2.15, 2.27, 2.27, 2.27]}, "guest_off_its_site_Å": 0.01, "largest_move_of_a_host_atom_Å": 0.26, "the_cell's_moment_μB": 0, "highest_filled_orbital": {"eV": 0.12, "percent_on_the_guest": 3}, "lowest_empty_orbital": {"eV": 3.85, "percent_on_the_guest": 0}}}}, "HSE06": {"moments_and_shares": "Hirshfeld's and Voronoi's, in our DFT code", "nearest_atoms_of_the_replaced_atom_Å": {"O": [1.86, 1.87, 1.87, 2.13, 2.13]}, "by_charge": {"+4": {"is_settled": false, "nearest_atoms_Å": {"O": [2.09, 2.11, 2.19, 2.28, 2.37, 2.52]}, "guest_off_its_site_Å": 0.33, "largest_move_of_a_host_atom_Å": 1.87, "the_cell's_moment_μB": 0, "highest_filled_orbital": {"eV": 0.09, "percent_on_the_guest": 0}, "lowest_empty_orbital": {"eV": 4.99, "percent_on_the_guest": 0}}, "+2": {"is_settled": false, "nearest_atoms_Å": {"O": [2.11, 2.15, 2.15, 2.19, 2.27, 2.56]}, "guest_off_its_site_Å": 0.25, "largest_move_of_a_host_atom_Å": 1.95, "the_cell's_moment_μB": 0, "highest_filled_orbital": {"eV": 0.06, "percent_on_the_guest": 0}, "lowest_empty_orbital": {"eV": 4.98, "percent_on_the_guest": 0}}, "0": {"is_settled": false, "nearest_atoms_Å": {"O": [2.15, 2.24, 2.24, 2.26, 2.3]}, "guest_off_its_site_Å": 0.01, "largest_move_of_a_host_atom_Å": 1.08, "the_cell's_moment_μB": 0, "highest_filled_orbital": {"eV": 0.27, "percent_on_the_guest": 1}, "lowest_empty_orbital": {"eV": 4.97, "percent_on_the_guest": 1}}, "-2": {"is_settled": false, "nearest_atoms_Å": {"O": [2.15, 2.15, 2.15, 2.26, 2.27, 2.27]}, "guest_off_its_site_Å": 0.04, "largest_move_of_a_host_atom_Å": 0.28, "the_cell's_moment_μB": 0, "highest_filled_orbital": {"eV": 0.07, "percent_on_the_guest": 1}, "lowest_empty_orbital": {"eV": 5.16, "percent_on_the_guest": 0}}}}, "DD-RSH-CAM": {"moments_and_shares": "Hirshfeld's and Voronoi's, in our DFT code", "nearest_atoms_of_the_replaced_atom_Å": {"O": [1.85, 1.86, 1.86, 2.13, 2.13, 2.13]}, "by_charge": {"+4": {"is_settled": false, "nearest_atoms_Å": {"O": [2.08, 2.11, 2.18, 2.29, 2.38, 2.55]}, "guest_off_its_site_Å": 0.34, "largest_move_of_a_host_atom_Å": 1.86, "the_cell's_moment_μB": 0, "highest_filled_orbital": {"eV": 0.05, "percent_on_the_guest": 0}, "lowest_empty_orbital": {"eV": 6.07, "percent_on_the_guest": 0}}, "+2": {"is_settled": false, "nearest_atoms_Å": {"O": [2.09, 2.15, 2.15, 2.2, 2.27, 2.6]}, "guest_off_its_site_Å": 0.26, "largest_move_of_a_host_atom_Å": 1.95, "the_cell's_moment_μB": 0, "highest_filled_orbital": {"eV": 0.07, "percent_on_the_guest": 0}, "lowest_empty_orbital": {"eV": 6.06, "percent_on_the_guest": 0}}, "0": {"is_settled": false, "nearest_atoms_Å": {"O": [2.15, 2.24, 2.24, 2.27, 2.31]}, "guest_off_its_site_Å": 0.02, "largest_move_of_a_host_atom_Å": 1.1, "the_cell's_moment_μB": 0, "highest_filled_orbital": {"eV": 0.28, "percent_on_the_guest": 1}, "lowest_empty_orbital": {"eV": 6.06, "percent_on_the_guest": 1}}, "-2": {"is_settled": false, "nearest_atoms_Å": {"O": [2.15, 2.15, 2.15, 2.26, 2.26, 2.26]}, "guest_off_its_site_Å": 0.05, "largest_move_of_a_host_atom_Å": 0.28, "the_cell's_moment_μB": 0, "highest_filled_orbital": {"eV": 0.04, "percent_on_the_guest": 1}, "lowest_empty_orbital": {"eV": 6.22, "percent_on_the_guest": 0}}}}}, "structure": {"host": {"relaxed_in": "r²SCAN", "relaxed_by": "our DFT code", "cell": {"a": 5.138, "c": 13.884}, "sites": [["Li", "6a", 0, 0, 0], ["Nb", "6a", 0, 0, 0.2181], ["O", "18b", 0.0448, 0.3435, 0.2812]], "starting_structure": "a measured one from the Crystallography Open Database"}, "defect_in_r²SCAN": {"supercell_vectors_Å": [[-5.138, -8.899, 0.0], [-10.275, 0.0, 0.0], [-5.138, -2.966, -9.256]], "the_16_nearest_atoms_from_the_guest_by_charge_Å": {"+4, not settled": [["O", 0.98, -1.38, -1.25], ["O", -1.61, 0.16, -1.36], ["O", 0.99, 1.52, -1.24], ["O", 1.76, 0.28, 1.43], ["O", -1.25, -1.71, 0.99], ["O", 0.63, 0.77, 2.27], ["Li", 0.12, 0.21, -2.99], ["Li", -2.53, -1.45, -0.85], ["Li", 2.85, -1.42, -0.55], ["Li", 0.19, 3.25, -0.83], ["Li", 0.13, -2.91, 1.95], ["O", 1.99, -2.7, 1.07], ["O", -3.36, 0.01, 1.19], ["Nb", 0.23, -2.84, -2.16], ["Nb", -2.47, 1.66, -2.11], ["O", -2.54, -2.46, 0.88]], "+2, not settled": [["O", 0.9, -1.48, -1.23], ["O", -1.11, -1.44, 1.14], ["O", -1.74, 0.09, -1.26], ["O", 0.91, 1.41, -1.41], ["O", 1.67, 0.2, 1.51], ["O", 0.54, 0.7, 2.37], ["Li", 0.14, 0.16, -3.0], ["Li", -2.62, -1.46, -0.43], ["Li", 2.76, -1.51, -0.62], ["Li", 0.13, 3.1, -0.93], ["Li", 0.0, -2.89, 1.86], ["O", 1.41, 3.09, 0.96], ["O", 1.9, -2.81, 1.08], ["Nb", 0.04, -2.91, -2.09], ["O", -1.8, 2.96, -1.06], ["Nb", -2.56, 1.54, -2.09]], "0": [["O", 1.91, -0.22, 0.93], ["O", -1.12, -1.63, 0.85], ["O", 0.76, -1.5, -1.48], ["O", -1.66, 0.09, -1.52], ["O", 0.88, 1.43, -1.51], ["O", -1.12, 1.04, 1.71], ["Li", -0.07, 0.02, -2.98], ["Li", 2.57, -1.51, -0.66], ["Li", -2.56, -1.5, -0.83], ["Li", -0.02, 3.08, -0.93], ["O", -1.65, 0.25, 2.85], ["Li", 2.57, 1.44, 1.65], ["O", 1.45, 2.95, 0.82], ["Li", 0.02, -3.0, 1.61], ["O", -3.51, -0.24, 0.84], ["Li", -2.94, 1.44, 1.55]], "-2": [["O", -1.13, -1.57, 0.92], ["O", 1.93, -0.19, 0.93], ["O", -0.8, 1.76, 0.93], ["O", 0.77, -1.49, -1.52], ["O", 0.9, 1.41, -1.53], ["O", -1.68, 0.08, -1.53], ["Li", 0.0, 0.0, -2.97], ["Li", 2.58, -1.45, -0.68], ["Li", -2.55, -1.51, -0.68], ["Li", -0.03, 2.97, -0.67], ["Li", 2.6, 1.48, 1.61], ["Li", -0.02, -2.99, 1.63], ["Li", -2.59, 1.52, 1.63], ["O", 1.85, -2.91, 0.89], ["O", 1.59, 3.06, 0.88], ["O", -3.45, -0.14, 0.89]]}}}, "notes": {"on all the methods": ["Charges from +4 to −2 were calculated, in a supercell of 80 atoms whose images lie 10.3 Å apart. There, at one mean-value k-point, away from Γ, VASP relaxed 138 defect structures with PBEsol, and then, with r²SCAN, the best at each charge that the defect held. A relaxation stops, often at its first step in the second functional, once it is predicted to gain under 4 meV more in the first or 8 meV in the second (16 after its first step), and that gain is counted. One that runs out of steps may have up to 50 meV left. The size correction (after Kumagai and Oba) uses a static permittivity of 24 to 40 by axis. Of the structures in PBEsol, 68 began from random distortions, at charges of +4, +3, +2, +1, 0, −1 and −2, and 36 of these came to no usable end. Where PBEsol left other forms near the best there, the lowest few were relaxed in r²SCAN too. Next, one in PBEsol began from the best structure of a nearby charge. Last, at 0, 16 in PBEsol began with two of the host's O atoms joined, which led to a lower state at a charge of +1 and 0. That stage, with its finds carried to nearby charges, lowered the first supercell's own state by 0.11 eV at +1 and 0.65 eV at 0.", "At a charge of 0 at least one starting structure didn't settle, or moved atoms too far out for this cell, and is left out.", "This Y has no valence electron left to give once the defect's charge is −2, so at 0, +2 and +4 the further holes are on the host's atoms.", "Only the nearest neighbours are listed, so longer bonds may be left out.", "Every value leaves out spin–orbit coupling, which in r²SCAN narrows the host's gap by 0.04 eV (1%).", "The host was relaxed with its symmetry kept. On a coarser k-mesh that both codes took, VASP's gap with the supercell's PAW files differs from our DFT code's in HSE06 by −0.108 eV (−2.2%), and in DD-RSH-CAM by −0.125 eV (−2.1%). The conduction-band bottom is set by our DFT code's gap, so depths below it from VASP's cells would change by as much against VASP's own.", "DD-RSH-CAM's share of exact exchange comes from the electronic permittivity in r²SCAN, and wasn't made self-consistent. Fitted to the screening in the random-phase approximation on r²SCAN's bands, its inverse range is 1.40 Å⁻¹.", "The search can still miss a lower structure. In 91 settled defects of a random sample, twelve further random starting structures at each charge that they held lowered the least energy at some Fermi level by over 0.1 eV in 11, in r²SCAN's first supercell. The median of those falls was 0.4 eV (17% of the gap), and the largest 1.9 eV. Counting unstable charges too, 27 of 424 states fell by over 0.1 eV. This record's values include no such further random structures.", "At a charge of +1, the search's last stage replaced its earlier state, for a gain of under 0.5 eV. That earlier state could still be the lower in a larger supercell or a hybrid.", "To scale any error here, 0.1 eV is 2% of this crystal's gap in HSE06. The tests and other runs of ours that the methods' notes cite mostly used earlier builds of the programs."], "on r²SCAN": ["Aligned by the mean electrostatic potential, HSE06's valence-band top lies 0.71 eV below r²SCAN's, and its conduction-band bottom 0.38 eV above r²SCAN's, whose gap is 3.94 eV with the supercell's settings. Unless it is said below, a deep level stays put while those edges move, so its depth changes by that edge's shift.", "With r²SCAN, VASP also relaxed the states that are stable or nearly so in a larger supercell, of 190 atoms whose images lie 13.7 Å apart, and corrected them likewise. That changed their energies by 0.00 eV at +4, +0.03 eV at +3, +0.09 eV at +2, −0.08 eV at +1, −0.02 eV at 0, −0.02 eV at −1, −0.04 eV at −1 with the hole trapped and −0.01 eV at −2. The results include those changes, while the structures and the relaxation that follows a capture are the first cell's. Any other charge takes the change of the nearest one that was repeated without a trapped carrier. Counting from the valence-band top, the first cell alone gave (+4/+2) at 1.03 eV; (+2/0) at 1.25 eV; (0/−2) at 1.41 eV. Not all of that is settled.", "The level (0/−2) takes more than one electron at once (negative U), and there the charge −1 lies 0.11 eV higher with its hole self-trapped (and its self-interaction taken out).", "The following capture's numbers are only for information, and aren't settled, since the energy of one of its two charges isn't. At a charge of +4 the defect can capture an electron from the conduction-band bottom, which frees 3.59 eV. Its luminescence isn't settled, since with the atoms held the charge of +3 didn't stay on the defect, so these numbers are only for information. The atoms then move, by 4.0 amu^½ Å in mass-weighted distance, and give 2.86 eV to phonons, so the emission peaks at 0.74 eV. Of that relaxation, 0.41 eV is the correction for the cell's size, mostly for the ions' polarisation beyond it. The motion and its forces are only those within the cell. By the forces that set off that motion, the phonons' mean energy is 27 meV, and so the Huang–Rhys factor is 105. That makes the band 0.66 eV wide at half its height in the cold, and 0.94 eV at 300 K. The two states' parabolas cross 0.05 eV up, which is the classical barrier to capture without light. Any error in HSE06's gap passes into these energies. This capture is at the level (+4/+3), 1.44 eV above the valence-band top and 3.59 eV below the conduction-band bottom. That isn't among the levels above, since the state at a charge of +3 misses being stable by 0.37 eV where it comes nearest.", "At a charge of +2, but for the move of the valence-band top to HSE06's, holes are bound hardly more deeply than a lone one is in the perfect crystal, if at all. So that charge isn't counted. But it may be real, since it has a new bond between the host's own O atoms, which in r²SCAN came out 0.46 eV lower than the lowest that we found in the perfect crystal. Whether a charge more positive than 0 is stable isn't known, since that turns on an energy that this method can't give.", "These numbers aren't settled, and are only for information. With the Fermi level at the valence-band top, the formation energy came out at −0.29 eV at a charge of +4, 1.15 eV at +3, 1.85 eV at +2 and 3.12 eV at +1. Counted from the valence-band top, the runs put the level (+4/+2) at 1.07 eV and the level (+2/0) at 1.20 eV.", "With the Fermi level at the valence-band top, the formation energy is 5.78 eV at a charge of −1. By these runs that charge is never stable.", "O₂ is taken as no richer than at 1000 K and 1 bar, and all else is at 0 K. With the Fermi level less than 1.49 eV below the conduction-band bottom its energy is below zero, so it would form until it had pushed the Fermi level back.", "Where Y has a partly filled d shell, its levels are less sure, since r²SCAN misplaces such a shell. In such a compound of Nb, HSE06's gap may be too wide as well as too narrow, and the levels' depths err with it. The edges' error also passes into the formation energies of charged states, and of those with a shallow or localised carrier.", "The chemical potentials rest on energies at 0 K in r²SCAN, by our DFT code, of the elements, the host and any competing phases, each relaxed within its symmetry and searched for lower magnetic states in small cells. Those phases were picked from lists of known and predicted crystals by earlier calculations and learned potentials' estimates, so one may have been missed. Unmeasured cells that seem to be only the host with a little of the guest weren't counted.", "Between the charges +4 and +2 this Y's Bader charge changes by only 0.02 e, so the carriers that make that difference probably lie mostly on the host's atoms.", "Between the charges +2 and 0 this Y's Bader charge changes by only 0.01 e, so the carriers that make that difference probably lie mostly on the host's atoms.", "Between the charges 0 and −2 this Y's Bader charge changes by only 0.02 e, so the carriers that make that difference probably lie mostly on the host's atoms."], "on HSE06": ["Our DFT code then relaxed the perfect cell and nine of the defect's structures in HSE06, on the same lattice. The perfect cell's atoms moved by up to 0.06 Å, which gained 0.96 eV, and the defect's structures were given the same moves beforehand. The valence-band top and the gap of 5.13 eV are HSE06's by our DFT code for the crystal's own cell, whose atoms were relaxed likewise, but on a k-mesh and with its symmetry kept. That widened the gap by 0.10 eV.", "The study in r²SCAN has these doubts. At a charge of +2, but for the move of the valence-band top to HSE06's, holes are bound hardly more deeply than a lone one is in the perfect crystal, if at all. So that charge isn't counted. But it may be real, since it has a new bond between the host's own O atoms, which in r²SCAN came out 0.46 eV lower than the lowest that we found in the perfect crystal. Whether a charge more positive than 0 is stable isn't known, since that turns on an energy that this method can't give. The hybrid started only from its structures and what those became in the other hybrid, so a level beside a charge of +2 isn't settled here either.", "At each structure's end our DFT code searched for a lower electronic state, with the net spin free. The atoms were held in that search, so it can miss a state that is lower only once they have moved. For the states that count it found none more than 0.03 eV lower.", "At a charge of +3 the defect was also relaxed from the structure and spin that it has in DD-RSH-CAM, which gave no clearly lower state that it holds tightly.", "With r²SCAN, VASP also relaxed the states that are stable or nearly so in a larger supercell, of 190 atoms whose images lie 13.7 Å apart, and corrected them likewise. That changed their energies by 0.00 eV at +4, +0.03 eV at +3, +0.09 eV at +2, −0.08 eV at +1, −0.02 eV at 0, −0.04 eV at −1 and −0.01 eV at −2. HSE06 wasn't run in that cell, and its energies at those charges are given the same changes. Any other charge takes the change of the nearest one that was repeated without a trapped carrier. Where its own hole is spread and not trapped, that state takes the change of the one without it.", "As the Fermi level rises through the gap, the defect's charge seems to go from +4 to +2, then 0, then −2. (+4/+2) isn't settled, and came out 1.23 eV above the valence-band top and 3.90 eV below the conduction-band bottom. It takes more than one electron at once (negative U), and there the charge +3 lies 0.34 eV higher. (+2/0) isn't settled, and came out 1.40 eV above the valence-band top and 3.73 eV below the conduction-band bottom. It takes more than one electron at once, but there the charge +1 lies 0.07 eV higher, so near that a negative U isn't shown. (0/−2) lies 1.53 eV above the valence-band top and 3.60 eV below the conduction-band bottom. It takes more than one electron at once (negative U), and there the charge −1 lies 0.35 eV higher.", "Counting from the valence-band top, the study from r²SCAN's energies, in HSE06's gap of 5.03 eV on r²SCAN's structure, has (+4/+2) at 1.07 eV; (+2/0) at 1.20 eV; (0/−2) at 1.42 eV. Not all of that study's levels are settled.", "The defect's own relaxation in HSE06 gained 0.24 eV at +4, 0.34 eV at +3, 0.19 eV at +2, 0.31 eV at +1, 0.13 eV at 0, 0.09 eV at −1 and 0.06 eV at −2.", "The following capture's numbers are only for information, and aren't settled, since one of its two states isn't counted as stable. At a charge of 0 the defect can capture an electron from the conduction-band bottom, which frees 3.25 eV. Its luminescence isn't settled, since with the atoms held the charge of −1 didn't stay on the defect, so these numbers are only for information. The atoms then move, by 6.1 amu^½ Å in mass-weighted distance, and give 3.21 eV to phonons, so the emission peaks at 0.04 eV. Of that relaxation, 0.23 eV is the correction for the cell's size, mostly for the ions' polarisation beyond it. The motion and its forces are only those within the cell. By the forces that set off that motion, the phonons' mean energy is 17 meV, and so the Huang–Rhys factor is 188. That makes the band 0.55 eV wide at half its height in the cold, and 0.98 eV at 300 K. The two states' parabolas cross 0.00 eV up, which is the classical barrier to capture without light. Any error in HSE06's gap passes into these energies. This capture is at the level (0/−1), 1.88 eV above the valence-band top and 3.25 eV below the conduction-band bottom. That isn't among the levels above, since the state at a charge of −1 misses being stable by 0.35 eV where it comes nearest.", "In such a compound of Nb, HSE06's gap may be too wide as well as too narrow, and the levels' depths err with it.", "At a charge of +4 or +2, some of the holes are in a bond between the host's own O atoms. In HSE06 the lowest such bond that we found in the perfect crystal, calculated likewise, has its own level (+2/0) 1.07 eV above the valence-band top. The perfect crystal wasn't tried with several such bonds, which may attract each other, so a level at which a second one forms may still be the host's."], "on DD-RSH-CAM": ["Our DFT code then relaxed the perfect cell and nine of the defect's structures in DD-RSH-CAM, on the same lattice. The perfect cell's atoms moved by up to 0.08 Å, which gained 1.75 eV, and the defect's structures were given the same moves beforehand. The valence-band top and the gap of 6.19 eV are DD-RSH-CAM's by our DFT code for the crystal's own cell, whose atoms were relaxed likewise, but on a k-mesh and with its symmetry kept. That widened the gap by 0.16 eV. DD-RSH-CAM's share of exact exchange falls from 100% at short range to 20% at long range, which is the inverse of the crystal's electronic permittivity, and is half way between at 0.3 Å. Where a band edge is made of d levels whose shell isn't full, DD-RSH-CAM's gap can be far too wide: by 1 to 3 eV in the monoxides from MnO to NiO (Liu et al., 2020, J. Phys.: Condens. Matter 32, 015502). In our tests it is 0.7 eV too wide in TiO₂, whose shell is empty, and in LiCoO₂, whose cobalt has no moment, it is 6.5 eV where HSE06 gives 4.2.", "The study in r²SCAN has these doubts. At a charge of +2, but for the move of the valence-band top to HSE06's, holes are bound hardly more deeply than a lone one is in the perfect crystal, if at all. So that charge isn't counted. But it may be real, since it has a new bond between the host's own O atoms, which in r²SCAN came out 0.46 eV lower than the lowest that we found in the perfect crystal. Whether a charge more positive than 0 is stable isn't known, since that turns on an energy that this method can't give. The hybrid started only from its structures and what those became in the other hybrid, so a level beside a charge of +2 isn't settled here either.", "At each structure's end our DFT code searched for a lower electronic state, with the net spin free. The atoms were held in that search, so it can miss a state that is lower only once they have moved. For the states that count it found none more than 0.03 eV lower.", "At a charge of +3 the defect was also relaxed from the structure and spin that it has in HSE06, which gave no clearly lower state that it holds tightly.", "With r²SCAN, VASP also relaxed the states that are stable or nearly so in a larger supercell, of 190 atoms whose images lie 13.7 Å apart, and corrected them likewise. That changed their energies by 0.00 eV at +4, +0.03 eV at +3, +0.09 eV at +2, −0.08 eV at +1, −0.02 eV at 0, −0.04 eV at −1 and −0.01 eV at −2. DD-RSH-CAM wasn't run in that cell, and its energies at those charges are given the same changes. Any other charge takes the change of the nearest one that was repeated without a trapped carrier. Where its own hole is spread and not trapped, that state takes the change of the one without it.", "As the Fermi level rises through the gap, the defect's charge seems to go from +4 to +2, then 0, then −2. (+4/+2) isn't settled, and came out 1.99 eV above the valence-band top and 4.20 eV below the conduction-band bottom. It takes more than one electron at once (negative U), and there the charge +3 lies 0.19 eV higher. (+2/0) isn't settled, and came out 2.20 eV above the valence-band top and 4.00 eV below the conduction-band bottom. It takes more than one electron at once, but there the charge +1 lies 0.00 eV higher, so near that a negative U isn't shown. (0/−2) lies 2.26 eV above the valence-band top and 3.94 eV below the conduction-band bottom. It takes more than one electron at once, but there the charge −1 lies 0.10 eV higher, so near that a negative U isn't shown.", "Counting from the valence-band top, the study from r²SCAN's energies, in HSE06's gap of 5.0 eV, has (+4/+2) at 1.07 eV; (+2/0) at 1.20 eV; (0/−2) at 1.42 eV. That puts (+4/+2) 3.96 eV, (+2/0) 3.83 eV and (0/−2) 3.61 eV below HSE06's conduction-band bottom. Not all of that study's levels are settled.", "At a charge of −2, it has 6 O at 2.15 to 2.26 Å, where Nb had 6 O at 1.83 to 2.13 Å. At a charge of +2, it has 5 O at 2.09 to 2.27 Å, where Nb had 6 O at 1.83 to 2.13 Å (of which 1 O is now 2.60 Å away), and lies 0.3 Å off the site, and one O atom has moved 2.0 Å off its site, and two O have formed a bond of 1.39 Å. At a charge of +4, it has 5 O at 2.08 to 2.38 Å, where Nb had 6 O at 1.83 to 2.13 Å (of which 1 O is now 2.55 Å away), and lies 0.3 Å off the site, and one O atom has moved 1.9 Å off its site, and two O have formed a bond of 1.39 Å.", "The defect's own relaxation in DD-RSH-CAM gained 0.47 eV at +4, 0.64 eV at +3, 0.38 eV at +2, 0.60 eV at +1, 0.27 eV at 0, 0.18 eV at −1 and 0.10 eV at −2.", "The following capture's numbers are only for information, and aren't settled, since one of its two states isn't counted as stable. At a charge of 0 the defect can capture an electron from the conduction-band bottom, which frees 3.84 eV. Its luminescence isn't settled, since with the atoms held the charge of −1 didn't stay on the defect, so these numbers are only for information. The atoms then move, by 6.0 amu^½ Å in mass-weighted distance, and give 3.55 eV to phonons, so the emission peaks at 0.29 eV. Of that relaxation, 0.23 eV is the correction for the cell's size, mostly for the ions' polarisation beyond it. The motion and its forces are only those within the cell. By the forces that set off that motion, the phonons' mean energy is 20 meV, and so the Huang–Rhys factor is 179. That makes the band 0.62 eV wide at half its height in the cold, and 1.03 eV at 300 K. The two states' parabolas cross 0.01 eV up, which is the classical barrier to capture without light. Any error in DD-RSH-CAM's gap passes into these energies. This capture is at the level (0/−1), 2.36 eV above the valence-band top and 3.84 eV below the conduction-band bottom. That isn't among the levels above, since the state at a charge of −1 misses being stable by 0.10 eV where it comes nearest. In that state, with one unpaired electron and 85% of the atoms' spin on one O, it has 6 O at 2.13 to 2.25 Å, where Nb had 6 O at 1.83 to 2.13 Å.", "At a charge of +4 or +2, some of the holes are in a bond between the host's own O atoms. In DD-RSH-CAM the lowest such bond that we found in the perfect crystal, calculated likewise, has its own level (+2/0) 1.80 eV above the valence-band top. The perfect crystal wasn't tried with several such bonds, which may attract each other, so a level at which a second one forms may still be the host's."]}, "run_times": ["HSE06 single point, with a search for lower states, in our DFT code, 2 runs (80 atoms): 359 to 412 s each on 8 vCPUs (AMD EPYC).", "HSE06 relaxation, with a search for lower states, in our DFT code, 10 runs (80 atoms): 281 to 3,047 s each on 8 vCPUs (AMD EPYC, Intel Xeon).", "HSE06 band edges of the host in our DFT code (10 atoms): 14 s on 16 vCPUs (AMD EPYC).", "HSE06 relaxation of the host's own cell in our DFT code (10 atoms): 31 s on 8 vCPUs (AMD EPYC).", "HSE06 band edges of the host in our DFT code (10 atoms): 104 s on 8 vCPUs (Intel Xeon).", "DD-RSH-CAM single point, with a search for lower states, in our DFT code, 2 runs (80 atoms): 384 to 1,134 s each on 8 vCPUs (AMD EPYC).", "DD-RSH-CAM relaxation, with a search for lower states, in our DFT code, 10 runs (80 atoms): 386 to 3,785 s each on 8 vCPUs (AMD EPYC, Intel Xeon).", "DD-RSH-CAM band edges of the host in our DFT code (10 atoms): 30 s on 16 vCPUs (AMD EPYC).", "DD-RSH-CAM relaxation of the host's own cell in our DFT code (10 atoms): 57 s on 8 vCPUs (AMD EPYC).", "DD-RSH-CAM band edges of the host in our DFT code (10 atoms): 84 s on 8 vCPUs (Intel Xeon).", "HSE06 single point of a reference in our DFT code, 2 runs (1 to 2 atoms): 20 to 32 s each on 8 vCPUs (AMD EPYC).", "r²SCAN single point, with a search for lower states, in our DFT code, 5 runs (80 atoms): 29 to 144 s each on 8 vCPUs (AMD EPYC, Intel Xeon).", "r²SCAN single point of a reference in our DFT code, 2 runs (1 to 2 atoms): 5 to 11 s each on 8 vCPUs (AMD EPYC, Intel Xeon).", "G₀W₀ of the host in our DFT code (10 atoms): 11 s on 16 vCPUs (AMD EPYC).", "G₀W₀ of a doped supercell in our DFT code, 3 runs (80 atoms): 53 to 90 s each on 16 vCPUs (AMD EPYC, Intel Xeon)."]}